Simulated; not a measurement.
{"formula": "BaTiO3", "space_group": "P2_1/m", "property": "lattice thermal conductivity", "of": {"temperature_K": 600}, "method": {"name": "the phonons' Boltzmann equation with three-phonon, four-phonon and isotope scattering, and wave-like tunnelling between branches, on forces from r²SCAN", "program": "The DFT code, phono3py 4.13 and FourPhonon 1.3, with our own scripts for the force constants", "known_error": "In our tests near 300 K, some in PBEsol, crystals that were too anharmonic for this method or had imaginary modes came out at 0.3 to 4 times the measured value."}, "notes": ["The crystal is taken as perfectly ordered, and any mixing of its elements on one kind of site, as in a solid solution, would usually lower the conductivity, and greatly if their masses differ widely.", "An element's sites are numbered in the order in which the structure lists them.", "Wavevectors q are in the reciprocal axes of the conventional cell.", "The remaining notes are on the crystal's structure and ground state.", "The crystal lies 74 meV per atom above another structure of this formula, a measured one (COD 9016624) in space group R3m.", "In a wide-gap oxide of Ti, V, Nb, Ta, Mo or W, the gap in r²SCAN is typically 0 to 15% below the measured edge of absorption, by our tests."], "caution": "Some of these results are doubtful; see the notes after them.", "values": {"conductivity_W_per_m_K": null}, "structure": {"cell": {"a": 5.666, "b": 5.338, "c": 6.727, "beta": 109.06}, "sites": [["Ba", "2e", 0.0494, 0.25, 0.252], ["Ti", "2e", 0.4199, 0.25, 0.9082], ["O", "2e", 0.183, 0.25, 0.6616], ["O", "4f", 0.3151, 0.5022, 0.0636]], "relaxed_in": "r²SCAN", "starting_structure": "a calculated one from the Alexandria database"}, "ground_state": {"method": "r²SCAN", "program": "dft", "energy_above_hull_meV_per_atom": 74, "magnetic_order": "none"}, "notes_on_the_results": {"notes": ["The conductivity isn't settled, since at 600 K the calculated widths of its phonons are on average 19.3% of their frequencies, counting none as over 100%, and we trust this perturbation theory only up to 8%. Without four-phonon scattering, whose calculated rates are unsure once they are so high, the mean width would be 8.6%. The fitted force constants give no imaginary phonon.", "The solution itself came to 1.28 W/(m K), as a mean over directions. That and the figures below may be far off, and count as no values. In our tests, crystals that were too anharmonic mostly came out at 0.4 to 0.9 times their measured conductivities, but CuI at 4 times. The force constants were fitted to the forces in 142 randomly displaced supercells, with Born charges found by perturbation theory with r²SCAN.", "By direction, the solution came to 0.67 W/(m K) along a, 2.34 along b and 0.77 along c, and its principal values are 0.63, 0.88 and 2.34. The lowest lies 23° from a.", "The heat capacity is 2.00 MJ/(m³ K). In displacements as large as classical thermal motion's, the cubic forces are 20% of the harmonic ones. The strongest bonds set that figure, which says little of a loosely held atom. Over all the modes, most of which carry little heat, the phonons' widths are on average 19.3% of their frequencies, and would be 8.6% without four-phonon scattering. Four-phonon collisions make 32% of the scattering of those that carry the heat.", "Half of the heat is carried by phonons below 348 cm⁻¹, and nine tenths below 605, in a spectrum that reaches 858. Half is carried by free paths of over 1.2 nm, in modes that hold 5.0% of the heat capacity. Half is carried by phonons that are faster than 3.2 km/s, and half by those that live longer than 0.25 ps. These medians follow whichever modes still carry the heat, so more scattering can raise them. Those figures are of the mean over directions. In the worst one, half of the heat is carried by modes that hold 0.39% of the heat capacity, and the carriers' velocities have a median component that way of 2.0 km/s, and their lifetimes a median of 0.64 ps. In the best, those are 4.6%, 3.7 km/s and 0.24 ps.", "By frequency, in steps of 100 cm⁻¹ from zero, the shares of the heat are 25, 8, 11, 17, 19, 10 and 8%, with 3% above 700. By branch, counted from the lowest at each wavevector, the first 6 carry 5, 12, 5, 1, 1 and 2%, and the other 24 together 74%.", "These are the 8 modes with the largest shares of the heat on this mesh of 891 wavevectors, each with its number of equivalent wavevectors, its frequency, speed and lifetime, and their joint share: branch 2 at q = (1/9, 0, −1/9), ×2, 16 cm⁻¹, 2.6 km/s, 26 ps, 1.9%; branch 2 at q = (1/9, 1/11, 0), ×4, 29 cm⁻¹, 3.2 km/s, 7.7 ps, 1.4%; branch 23 at q = (0, 1/11, 1/9), ×4, 527 cm⁻¹, 26 km/s, 0.18 ps, 1.4%; branch 2 at q = (0, 1/11, 1/9), ×4, 26 cm⁻¹, 3.1 km/s, 6.1 ps, 1.1%; branch 2 at q = (0, 1/11, 0), ×2, 15 cm⁻¹, 2.7 km/s, 15 ps, 1.0%; branch 23 at q = (1/9, 1/11, 0), ×4, 497 cm⁻¹, 19 km/s, 0.21 ps, 0.9%; branch 1 at q = (1/9, 0, 0), ×2, 14 cm⁻¹, 2.6 km/s, 11 ps, 0.8%; branch 23 at q = (1/9, 1/11, −1/9), ×4, 490 cm⁻¹, 18 km/s, 0.21 ps, 0.8%. The modes nearest Γ also stand for the longer waves that the mesh misses, so their shares, and those of the lowest frequencies, depend on the mesh. The four-phonon rates are sampled at random, so the lifetime and share of a mode that is scattered mostly that way can be far off.", "It would be 52% higher without four-phonon scattering, the same with one isotope of each element, and the same by relaxation times. Tunnelling between modes gives 35% of it, or 0.45 W/(m K), which is left out of the shares of the heat above. Our own correction for the longest sound waves, which phono3py's mesh samples poorly, gives 3% of the conductivity. In grains of 100 nm, whose walls scatter every phonon, it is 1.25 W/(m K), or 98% as much. That includes 0.45 W/(m K) of tunnelling, which was calculated again with the walls' scattering added to the modes' widths. Of the heat in those grains, tunnelling aside, half is carried below 360 cm⁻¹ and nine tenths below 606, and the lowest three branches carry 19%. With tunnelling, the conductivity within such a grain is 0.64 W/(m K) along a, 2.31 along b and 0.72 along c. Tunnelling isn't calculated again for the mean values without four-phonon scattering and with one isotope of each element, but is held at 0.45 W/(m K).", "By the fitted force constants, the lowest optical mode at Γ is 45 cm⁻¹, moving the atoms mostly along b, with 65% of its kinetic energy on O (51% on O1 and 14% on O2), 24% on Ba and 11% on Ti; and the lowest mode of the waves that double the cell, at q = (0, 0, 1/2), is 27 cm⁻¹, moving the atoms mostly along a, with 59% of its kinetic energy on Ba, 21% on Ti and 20% on O (15% on O2). Under 40 cm⁻¹ the fit can be off by tens of cm⁻¹, and can hide a weak instability. A mode can be low because its atoms are heavy, so these shares needn't show which atom is held most loosely.", "At 600 K its phonons are strongly damped. Heat then also shifts their frequencies, which is left out, and can change the value by a third or more.", "A separate calculation of its harmonic spectrum, by frozen waves, found no imaginary mode at its own wavevectors."]}, "run_times": {"this_property": ["Drawing of randomly displaced supercells: 2 s on 4 vCPUs (AMD EPYC).", "r²SCAN single point, 34 runs (50 atoms): from 6 s (6 k-points) to 12 s (2×2×2 k-mesh) on 16 vCPUs (AMD EPYC), summing to 4.9 min.", "r²SCAN single point, 112 runs: from 10 s (30 atoms, 4 k-points) to 27 s (40 atoms, 2×2×2 k-mesh) on 4 vCPUs (AMD EPYC), summing to 35 min.", "r²SCAN DFPT permittivity and Born charges with their ground state (10 atoms, 60 k-points, further k-points of its own for the field's response): 10 s on 16 vCPUs (AMD EPYC).", "phono3py and FourPhonon, phonon Boltzmann transport with three-phonon scattering and randomly sampled four-phonon processes, after a fit of force constants to given forces (10 atoms, 891 three-phonon q-points): 4.8 min on 16 vCPUs (AMD EPYC).", "Together these used 5.0 vCPU-hours."]}}